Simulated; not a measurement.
{"formula": "SrRuO3", "space_group": "C222_1", "property": "infrared spectrum", "method": {"name": "PBEsol+U (U = 3.5 eV on Ru), from the harmonic vibrations at Γ and the Born charges", "program": "dft", "known_error": "In our tests of r²SCAN on 200 measured infrared and Raman lines of 41 crystals, half of the frequencies were within 1.6% and nine in ten within 7%, soft ones worst, but no intensity was compared with a measurement; none of those tests was on a magnet or was in PBEsol+U."}, "notes": ["By symmetry, the optical modes are 13A, seen in Raman spectra alone; and 16B1 + 14B2 + 14B3, seen in both Raman and infrared spectra.", "Only a few kinds of bond are examined in naming a mode's motion, so it may also stretch others.", "The lines are at their harmonic, transverse frequencies, and a negative one is imaginary. Stability away from Γ wasn't calculated. Intensities are areas, averaged over directions and for a mole of the formula as it's written. A relative one has the largest as 100, and is null where symmetry forbids the line. Brackets give the direction of the field that is absorbed. Only the main shares of the kinetic energy are given.", "HSE06, or a U, can also open a gap in a crystal that is really a metal, and an insulator's response then doesn't apply to it.", "The remaining notes are on the crystal's structure and ground state.", "Without a U, r²SCAN can turn an insulating oxide or halide with moments into a metal.", "r²SCAN can give a metal moments that are too large, or that the real one lacks, and can choose the wrong order."], "caution": "Some of these results are doubtful; see the notes after them.", "structure": {"cell": {"a": 5.597, "b": 9.635, "c": 9.388}, "sites": [["Sr", "4a", 0.0328, 0, 0], ["Sr", "4b", 0, 0.3454, 0.25], ["Ru", "8c", 0.0365, 0.3309, 0.8828], ["O", "4a", 0.5765, 0, 0], ["O", "4b", 0, 0.8308, 0.25], ["O", "8c", 0.1731, 0.2492, 0.4723], ["O", "8c", 0.2368, 0.4104, 0.7231]], "relaxed_in": "r²SCAN", "starting_structure": "a calculated one from the Open Quantum Materials Database"}, "values": {"infrared_active_lines": 44, "strongest_line_cm-1": null, "as_calculated_for_the_unstable_structure": {"strongest_line_cm-1": 442, "its_intensity_km_per_mol": 1053, "total_intensity_km_per_mol": 5605, "highest_polar_longitudinal_frequency_cm-1": 708, "lines": [{"frequency_cm-1": -46, "symmetry": "B1 (∥ c)", "relative_intensity": 0, "raman_active": true, "kinetic_energy": "O 53%, Sr 25%, Ru 22%"}, {"frequency_cm-1": 76, "symmetry": "B1 (∥ c)", "relative_intensity": 0, "raman_active": true, "kinetic_energy": "Sr 92%"}, {"frequency_cm-1": 77, "symmetry": "B3 (∥ a)", "relative_intensity": 5, "raman_active": true, "kinetic_energy": "O 63%, Sr 29%"}, {"frequency_cm-1": 78, "symmetry": "B1 (∥ c)", "relative_intensity": 7, "raman_active": true, "kinetic_energy": "Sr 71%, Ru 18%"}, {"frequency_cm-1": 80, "symmetry": "B2 (∥ b)", "relative_intensity": 0, "raman_active": true, "kinetic_energy": "Sr 94%"}, {"frequency_cm-1": 82, "symmetry": "B3 (∥ a)", "relative_intensity": 0, "raman_active": true, "kinetic_energy": "Sr 69%, O 27%"}, {"frequency_cm-1": 85, "symmetry": "A", "relative_intensity": null, "raman_active": true, "kinetic_energy": "Sr 60%, Ru 25%, O 16%"}, {"frequency_cm-1": 99, "symmetry": "A", "relative_intensity": null, "raman_active": true, "kinetic_energy": "Sr 67%, Ru 21%"}, {"frequency_cm-1": 106, "symmetry": "B1 (∥ c)", "relative_intensity": 0, "raman_active": true, "kinetic_energy": "Sr 74%"}, {"frequency_cm-1": 123, "symmetry": "B2 (∥ b)", "relative_intensity": 0, "raman_active": true, "kinetic_energy": "Sr 98%"}, {"frequency_cm-1": 131, "symmetry": "B2 (∥ b)", "relative_intensity": 2, "raman_active": true, "kinetic_energy": "Sr 41%, O 38%, Ru 21%"}, {"frequency_cm-1": 137, "symmetry": "B2 (∥ b)", "relative_intensity": 10, "raman_active": true, "kinetic_energy": "O 64%, Sr 25%"}, {"frequency_cm-1": 145, "symmetry": "B1 (∥ c)", "relative_intensity": 0, "raman_active": true, "kinetic_energy": "Ru 38%, Sr 37%, O 25%"}, {"frequency_cm-1": 145, "symmetry": "B3 (∥ a)", "relative_intensity": 0, "raman_active": true, "kinetic_energy": "Sr 76%"}, {"frequency_cm-1": 149, "symmetry": "B3 (∥ a)", "relative_intensity": 5, "raman_active": true, "kinetic_energy": "Sr 59%, O 22%, Ru 19%"}, {"frequency_cm-1": 151, "symmetry": "A", "relative_intensity": null, "raman_active": true, "kinetic_energy": "Sr 45%, Ru 30%, O 26%"}, {"frequency_cm-1": 175, "symmetry": "A", "relative_intensity": null, "raman_active": true, "kinetic_energy": "O 40%, Ru 39%, Sr 21%"}, {"frequency_cm-1": 185, "symmetry": "B2 (∥ b)", "relative_intensity": 2, "raman_active": true, "kinetic_energy": "Ru 76%, O 22%"}, {"frequency_cm-1": 191, "symmetry": "B1 (∥ c)", "relative_intensity": 3, "raman_active": true, "kinetic_energy": "Sr 42%, Ru 29%, O 29%"}, {"frequency_cm-1": 198, "symmetry": "B1 (∥ c)", "relative_intensity": 0, "raman_active": true, "kinetic_energy": "O 83%, Ru 16%"}, {"frequency_cm-1": 199, "symmetry": "B3 (∥ a)", "relative_intensity": 0, "raman_active": true, "kinetic_energy": "Ru 41%, O 39%, Sr 20%"}, {"frequency_cm-1": 218, "symmetry": "A", "relative_intensity": null, "raman_active": true, "kinetic_energy": "O 79%, Ru 15%"}, {"frequency_cm-1": 223, "symmetry": "B1 (∥ c)", "relative_intensity": 0, "raman_active": true, "kinetic_energy": "O 59%, Ru 24%, Sr 17%"}, {"frequency_cm-1": 231, "symmetry": "B3 (∥ a)", "relative_intensity": 0, "raman_active": true, "kinetic_energy": "Ru 62%, O 37%"}, {"frequency_cm-1": 247, "symmetry": "B2 (∥ b)", "relative_intensity": 0, "raman_active": true, "kinetic_energy": "Ru 74%, O 26%"}, {"frequency_cm-1": 257, "symmetry": "A", "relative_intensity": null, "raman_active": true, "kinetic_energy": "Ru 70%, O 29%"}, {"frequency_cm-1": 265, "symmetry": "B3 (∥ a)", "relative_intensity": 5, "raman_active": true, "kinetic_energy": "O 57%, Ru 42%"}, {"frequency_cm-1": 269, "symmetry": "B1 (∥ c)", "relative_intensity": 1, "raman_active": true, "kinetic_energy": "O 89%"}, {"frequency_cm-1": 284, "symmetry": "B2 (∥ b)", "relative_intensity": 3, "raman_active": true, "kinetic_energy": "O 84%"}, {"frequency_cm-1": 300, "symmetry": "B3 (∥ a)", "relative_intensity": 3, "raman_active": true, "kinetic_energy": "O 88%"}, {"frequency_cm-1": 318, "symmetry": "A", "relative_intensity": null, "raman_active": true, "kinetic_energy": "O 61%, Ru 39%"}, {"frequency_cm-1": 327, "symmetry": "B1 (∥ c)", "relative_intensity": 4, "raman_active": true, "kinetic_energy": "O 74%, Ru 24%"}, {"frequency_cm-1": 334, "symmetry": "B2 (∥ b)", "relative_intensity": 19, "raman_active": true, "kinetic_energy": "O 83%, Ru 17%"}, {"frequency_cm-1": 341, "symmetry": "A", "relative_intensity": null, "raman_active": true, "kinetic_energy": "O 75%, Ru 24%"}, {"frequency_cm-1": 349, "symmetry": "B3 (∥ a)", "relative_intensity": 3, "raman_active": true, "kinetic_energy": "O 90%"}, {"frequency_cm-1": 365, "symmetry": "B2 (∥ b)", "relative_intensity": 53, "raman_active": true, "kinetic_energy": "O 98%", "motion": "stretches Ru–O"}, {"frequency_cm-1": 369, "symmetry": "B3 (∥ a)", "relative_intensity": 0, "raman_active": true, "kinetic_energy": "O 89%"}, {"frequency_cm-1": 373, "symmetry": "B1 (∥ c)", "relative_intensity": 0, "raman_active": true, "kinetic_energy": "O 90%"}, {"frequency_cm-1": 379, "symmetry": "A", "relative_intensity": null, "raman_active": true, "kinetic_energy": "O 94%"}, {"frequency_cm-1": 390, "symmetry": "B3 (∥ a)", "relative_intensity": 15, "raman_active": true, "kinetic_energy": "O 91%"}, {"frequency_cm-1": 393, "symmetry": "B1 (∥ c)", "relative_intensity": 25, "raman_active": true, "kinetic_energy": "O 87%"}, {"frequency_cm-1": 426, "symmetry": "B2 (∥ b)", "relative_intensity": 3, "raman_active": true, "kinetic_energy": "O 91%"}, {"frequency_cm-1": 438, "symmetry": "A", "relative_intensity": null, "raman_active": true, "kinetic_energy": "O 96%", "motion": "stretches Ru–O"}, {"frequency_cm-1": 442, "symmetry": "B1 (∥ c)", "relative_intensity": 100, "raman_active": true, "kinetic_energy": "O 85%, Ru 15%", "motion": "stretches Ru–O"}, {"frequency_cm-1": 517, "symmetry": "B3 (∥ a)", "relative_intensity": 12, "raman_active": true, "kinetic_energy": "O 83%, Ru 16%", "motion": "stretches Ru–O"}, {"frequency_cm-1": 521, "symmetry": "B2 (∥ b)", "relative_intensity": 34, "raman_active": true, "kinetic_energy": "O 86%", "motion": "stretches Ru–O"}, {"frequency_cm-1": 524, "symmetry": "B1 (∥ c)", "relative_intensity": 0, "raman_active": true, "kinetic_energy": "O 91%", "motion": "stretches Ru–O"}, {"frequency_cm-1": 541, "symmetry": "A", "relative_intensity": null, "raman_active": true, "kinetic_energy": "O 84%, Ru 16%", "motion": "stretches Ru–O"}, {"frequency_cm-1": 554, "symmetry": "B2 (∥ b)", "relative_intensity": 84, "raman_active": true, "kinetic_energy": "O 95%", "motion": "stretches Ru–O"}, {"frequency_cm-1": 572, "symmetry": "B3 (∥ a)", "relative_intensity": 66, "raman_active": true, "kinetic_energy": "O 82%, Ru 18%", "motion": "stretches Ru–O"}, {"frequency_cm-1": 577, "symmetry": "B1 (∥ c)", "relative_intensity": 7, "raman_active": true, "kinetic_energy": "O 87%", "motion": "stretches Ru–O"}, {"frequency_cm-1": 616, "symmetry": "A", "relative_intensity": null, "raman_active": true, "kinetic_energy": "O 96%", "motion": "stretches Ru–O"}, {"frequency_cm-1": 629, "symmetry": "B3 (∥ a)", "relative_intensity": 20, "raman_active": true, "kinetic_energy": "O 99%", "motion": "stretches Ru–O"}, {"frequency_cm-1": 630, "symmetry": "B2 (∥ b)", "relative_intensity": 5, "raman_active": true, "kinetic_energy": "O 89%", "motion": "stretches Ru–O"}, {"frequency_cm-1": 635, "symmetry": "A", "relative_intensity": null, "raman_active": true, "kinetic_energy": "O 91%", "motion": "stretches Ru–O"}, {"frequency_cm-1": 679, "symmetry": "B1 (∥ c)", "relative_intensity": 32, "raman_active": true, "kinetic_energy": "O 99%", "motion": "stretches Ru–O"}, {"frequency_cm-1": 707, "symmetry": "B2 (∥ b)", "relative_intensity": 0, "raman_active": true, "kinetic_energy": "O 96%", "motion": "stretches Ru–O"}]}}, "ground_state": {"method": "r²SCAN", "program": "dft", "energy_above_hull_meV_per_atom": 27, "magnetic_order": "antiferromagnetic"}, "notes_on_the_results": {"notes": ["In r²SCAN the gap is under 0.3 eV, so the crystal was relaxed again in PBEsol+U, with a U of 3.5 eV on Ru. These results are for that crystal, and the structure that is given is the one from which it began. The new cell is 0.2% smaller, and its gap on the k-mesh is 0.36 eV.", "The second strongest line, at 554 cm⁻¹, is 84% as strong as the strongest, so a small error could make them change places. No line or strength counts as a value, since the structure is unstable.", "The Born charges, as means over directions and each element's atoms, are 2.70 for Sr, 4.57 for Ru and −2.42 for O. A line's dipole needn't follow from the mean Born charges, since their principal values run from 3.19 to 5.91 for Ru and from −6.55 to −0.89 for O.", "An imaginary frequency means that in PBEsol+U the crystal would distort along that vibration. Moving the atoms along the vibration at 46i cm⁻¹ would lower the space group to P2_1.", "The crystal has no gap in r²SCAN, and a separate run found one of 0.70 eV in HSE06.", "The remaining notes are on the crystal's structure and ground state.", "The crystal lies 27 meV per atom above another structure of this formula, one from the Materials Project in space group Pnma.", "The ground state leaves out spin–orbit coupling, which is strong on Ru, and can change or remove the moments, and with them the order and any gap."]}, "run_times": {"this_property": ["PBEsol+U single point, 12 runs (20 atoms, spin-polarised): from 15 s (24 k-points, light settings) to 36 s (48 k-points) on 4 vCPUs (AMD EPYC), summing to 4.9 min.", "PBEsol+U single point, 2 runs (20 atoms, spin-polarised): 21 s (144 k-points) and 31 s (192 k-points) on 16 vCPUs (AMD EPYC).", "PBEsol+U search for the lowest filling of the orbitals, 2 runs (20 atoms, 16 k-points, spin-polarised, light settings): 14 s to 3.5 min each on 4 vCPUs (AMD EPYC).", "PBEsol+U relaxation (20 atoms, 180 k-points, spin-polarised, 7 steps): 59 s on 16 vCPUs (AMD EPYC).", "PBEsol+U single point with band energies, 2 runs (20 atoms, 144 k-points, spin-polarised): 32 s (bands at 44 k-points) and 56 s (bands at 166 k-points) on 16 vCPUs (AMD EPYC).", "PBEsol+U DFPT Γ-point phonons, permittivity and Born charges with their ground state (20 atoms, 144 k-points, 576-point k-mesh for the field's response in a reduced basis, spin-polarised): 39 min on 32 vCPUs (AMD EPYC).", "Together these used 23 vCPU-hours."]}}